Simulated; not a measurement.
{"formula": "Ag2(PF6)F2", "space_group": "P-3m1", "property": "band gap", "method": {"name": "HSE06, without phonons or spin–orbit coupling", "program": "dft", "known_error": "In our tests HSE06 left no gap in two magnets that are measured to have one of about 1 eV or more."}, "notes": ["The calculation keeps the crystal's symmetry, so it could miss a gap that needs orbitals or charges to order, or atoms to pair.", "The remaining notes are on the crystal's structure and ground state.", "Without a U, r²SCAN can turn an insulating oxide or halide with moments into a metal.", "r²SCAN can give a metal moments that are too large, or that the real one lacks, and can choose the wrong order."], "caution": "The crystal's structure or ground state is in some doubt; see the notes after the results.", "values": {"band_gap_eV": 0.0, "sizes_of_the_largest_moments_within_atomic_spheres_μB": {"Ag": 0.3, "F": 0.12}}, "structure": {"cell": {"a": 6.485, "c": 4.21}, "sites": [["Ag", "2d", "1/3", "2/3", 0.2222], ["P", "1a", 0, 0, 0], ["F", "2d", "1/3", "2/3", 0.722], ["F", "6i", 0.1175, 0.8825, 0.2208]], "relaxed_in": "r²SCAN", "starting_structure": "a calculated one from the Alexandria database"}, "ground_state": {"method": "r²SCAN", "program": "dft", "energy_above_hull_meV_per_atom": 78, "band_gap_eV": 0.0, "magnetic_order": "antiferromagnetic", "kind_of_order_is_decided_in_this_method": false}, "notes_on_the_results": {"notes": ["The remaining notes are on the crystal's structure and ground state.", "The magnetic order is undecided, since the lowest states are too close to rank with confidence.", "The ground state's Fermi level lies about 0.6 eV below a gap of about 2.5 eV, with 2 holes between them for every 22 atoms."]}, "run_times": {"this_property": ["HSE06 single point with band energies (22 atoms, 64 k-points, bands at 2 k-points, spin-polarised): 63 s on 16 vCPUs (AMD EPYC).", "HSE06 single point with band energies (22 atoms, 64 k-points, bands at 2 k-points, spin-polarised): 58 s on 32 vCPUs (AMD EPYC).", "PBEsol+U single point, 2 runs (22 atoms, 8 k-points, spin-polarised): 7 to 9 s each on 4 vCPUs (AMD EPYC).", "PBEsol+U search for the lowest filling of the orbitals (22 atoms, 8 k-points, spin-polarised, light settings): 9 s on 4 vCPUs (AMD EPYC).", "Together these used 49 vCPU-minutes."]}}